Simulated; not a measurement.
{"material": "amorphous SiO₂/largely crystalline HfO₂ with an oxide layer of 50% Ga and 50% Sn", "family": "dipole layers between amorphous silica and largely crystalline hafnia", "design": {"dopant": "Sn", "codopant": "Ga", "share": 50}, "added_cations_1e14_per_cm2": {"Ga": 3.63, "Sn": 3.63}, "method": "Learned potentials made this structure. NEP89 quenched the two films, and PET-MAD relaxed them, and then, with every mass set to 25 u, melted the middle of the stack at 5000 K, held it at 3200 K for 4.5 ps, cooled it to 1400 K in 9 ps and then to 100 K, and relaxed it. r²SCAN at 500 eV (PAW, Γ point, dipole correction) then relaxed it for up to 12 steps, towards 0.12 eV/Å. Atoms tagged 0 stayed where the potentials put them, and those tagged 2 moved as one body. The undoped stacks' and crystalline oxides' values were calculated beforehand in the DFT code, with the same PAW files. A threshold shift is the vacuum step of a blank, which is the same stack with a layer of HfO₂, less this stack's.", "check_against_measurements": "This method missed its check: for six elements, differences between mean shifts were 0.32 V off, where 0.25 was allowed and predicting no change gives 0.44. That supports a large change's direction, and not its size. The other quantities are unchecked. No measured shift was compared for Ga. No measured shift was compared for Sn.", "limits": "There is no silicon channel, gate metal or fixed charge, and the layer was put at the interface by hand. The potentials have no explicit long-range electrostatics. PET-MAD's energies favour large dipoles more than r²SCAN's do, so it probably exaggerates differences between layers. The slab's free faces can set its gap. The melt's height is fixed by an assumed volume for each oxide, which the added thickness mostly repeats.", "note": "This is one small glass. Its step scatters from glass to glass by 0.6 to 1.2 V, depending on the layer, so only the mean of many is a prediction. A state's shares are as the DFT code divides it among the atoms, and another division would give other shares.", "zero_of_the_shifts": "The blank only adds HfO₂ to HfO₂, which should shift nothing, yet its vacuum step lies 0.26 ± 0.05 V from that of the stack with no layer, for an unknown cause. So the zero of these shifts is unsure by about that much, and those from the blank were mostly more negative than the measured ones.", "threshold_shift_of_all_cells_V": {"mean": 0.035, "standard_error": 0.071, "cells": 122, "mean_from_the_stack_with_no_layer": 0.296}, "r2SCAN": {"vacuum_step_hafnia_less_silica_eV": -1.153, "slab_gap_eV": 3.457, "highest_filled_state_shares": {"O": 0.95, "Si": 0.0, "Hf": 0.05, "Sn": 0.0, "Ga": 0.0}, "lowest_empty_state_shares": {"O": 0.59, "Si": 0.04, "Hf": 0.06, "Sn": 0.27, "Ga": 0.05}, "threshold_shift_V": -0.212, "largest_force_left_eV_per_angstrom": 0.119, "dopants": {"Ga": {"effective_coordination_number": 4.35, "oxygen_bond_angstrom": 1.886, "share_of_its_oxygens_on_Si": 0.31, "share_of_its_oxygens_on_Hf": 0.62}, "Sn": {"effective_coordination_number": 4.98, "oxygen_bond_angstrom": 2.034, "share_of_its_oxygens_on_Si": 0.44, "share_of_its_oxygens_on_Hf": 0.5}}, "Si_O_Si_bridges": 42, "oxygens_on_one_Si": 12, "O_O_bonds": 0}, "structure_from_the_learned_potentials": {"cell_angstrom": [10.5, 10.5, 29.0], "elements": "O O O O O Si Si O Si Si Si Si O O O O O O Si O O O Si O Si Si O Si Si O O O O O O Si O O O O Si O O O O Si Si Si O O O Si Si Si O O O O O O O Si O O O Si O O Si Si O O Hf O O O Hf Hf O O O O Hf O O Hf O O Hf O Hf O O O Hf O O O O O Hf Hf O O O O O O O Hf O O O O O O O Hf Hf Hf Hf O O O O O Hf O O Hf Hf O O Hf Hf O O Hf Hf O Hf Hf O O O Sn O Sn O Ga O O O Ga O Sn Sn Ga Ga O O O O O O O", "tags": "0001110111010010110000111011001110100011000101001010110000100111100011111221121121211121112222111222211222222112111211222111222222121121121112211111111111111111111111", "positions_angstrom": [[0.65, 7.372, 8.664], [7.923, 1.244, 8.893], [8.606, 9.774, 5.88], [2.58, 5.292, 11.369], [1.186, 1.218, 11.593], [7.682, 7.098, 9.993], [7.054, 9.508, 6.322], [3.954, 7.243, 10.44], [8.567, 2.664, 9.209], [5.111, 7.812, 11.412], [3.577, 5.791, 7.255], [1.321, 3.263, 14.497], [9.646, 9.429, 8.187], [1.666, 3.479, 5.328], [9.067, 7.826, 10.17], [0.365, 2.667, 7.426], [0.049, 5.915, 11.679], [8.582, 6.73, 18.321], [6.63, 6.561, 7.058], [2.725, 1.775, 6.949], [2.504, 6.864, 6.655], [7.392, 6.573, 8.502], [1.45, 5.611, 12.485], [0.49, 10.303, 15.625], [5.724, 5.619, 13.731], [6.426, 0.661, 8.63], [5.42, 0.462, 9.895], [9.086, 5.791, 12.353], [10.016, 9.482, 6.619], [9.395, 3.806, 5.555], [8.886, 7.114, 13.286], [7.874, 5.854, 11.113], [8.794, 4.478, 13.199], [0.58, 0.2, 6.436], [4.715, 2.218, 14.492], [1.262, 1.297, 7.439], [8.175, 3.65, 7.868], [7.003, 2.709, 5.629], [7.78, 3.293, 10.456], [5.358, 6.775, 12.652], [0.353, 3.848, 6.279], [1.536, 0.612, 8.868], [5.041, 6.431, 7.346], [3.684, 1.09, 11.992], [3.737, 4.37, 6.509], [2.251, 0.808, 12.747], [5.783, 1.675, 5.938], [3.136, 2.977, 5.944], [10.005, 2.041, 9.806], [4.432, 2.27, 5.211], [9.31, 5.7, 15.582], [7.929, 3.869, 6.281], [3.596, 5.666, 10.165], [0.539, 0.803, 10.178], [6.676, 9.743, 7.895], [6.801, 7.912, 6.153], [5.627, 1.62, 7.572], [6.175, 0.134, 5.496], [4.798, 9.295, 11.917], [0.434, 5.36, 6.896], [0.163, 8.031, 6.203], [10.255, 8.556, 9.384], [0.208, 9.704, 10.437], [6.464, 7.956, 10.542], [2.278, 4.223, 15.44], [0.928, 6.899, 7.109], [2.892, 5.455, 8.686], [7.207, 5.324, 6.171], [5.036, 0.345, 11.476], [8.382, 6.887, 14.823], [4.989, 4.826, 10.198], [2.19, 9.79, 13.293], [10.294, 2.604, 18.564], [1.546, 0.17, 21.776], [10.29, 8.275, 23.786], [6.709, 6.588, 20.1], [6.851, 7.838, 18.443], [3.293, 1.587, 22.26], [6.316, 0.999, 12.201], [10.248, 9.265, 20.123], [6.794, 0.217, 23.731], [0.265, 7.736, 15.591], [10.291, 6.835, 22.263], [6.699, 4.126, 19.473], [3.086, 2.027, 16.568], [8.563, 5.202, 19.618], [5.041, 7.95, 21.973], [3.445, 9.318, 19.625], [1.565, 10.157, 19.733], [5.173, 1.543, 18.267], [5.042, 9.423, 23.361], [8.553, 5.422, 21.777], [3.292, 0.218, 23.733], [8.539, 7.948, 21.975], [3.25, 2.514, 18.581], [1.422, 1.001, 18.184], [6.131, 4.231, 12.83], [6.788, 8.276, 23.789], [5.042, 2.701, 21.969], [6.794, 5.466, 23.732], [5.042, 4.173, 23.36], [1.522, 5.15, 19.677], [6.954, 9.283, 19.819], [10.295, 5.466, 23.736], [3.292, 5.468, 23.734], [3.293, 8.278, 23.787], [8.553, 0.17, 21.777], [1.544, 5.42, 21.777], [10.294, 0.216, 23.734], [1.041, 5.878, 16.077], [10.281, 1.324, 20.135], [8.542, 2.699, 21.974], [4.51, 4.032, 17.736], [10.338, 6.522, 20.199], [2.69, 7.007, 16.241], [1.542, 7.948, 21.976], [5.16, 6.706, 18.038], [3.494, 8.085, 17.924], [3.291, 6.838, 22.262], [6.79, 6.837, 22.263], [1.542, 9.423, 23.362], [3.288, 1.238, 20.14], [0.769, 6.048, 17.96], [6.85, 3.374, 16.182], [5.047, 0.174, 21.776], [10.294, 3.026, 23.784], [8.543, 9.422, 23.362], [6.79, 3.027, 23.786], [1.545, 2.698, 21.973], [1.545, 4.172, 23.361], [8.632, 10.493, 19.656], [3.294, 3.026, 23.786], [6.913, 1.327, 20.099], [4.924, 5.305, 19.522], [6.791, 1.589, 22.261], [8.987, 9.178, 17.95], [8.788, 3.871, 17.991], [8.546, 4.172, 23.361], [5.188, 0.002, 19.589], [10.248, 4.002, 20.028], [6.951, 2.633, 18.148], [10.294, 1.585, 22.26], [5.043, 5.423, 21.775], [3.342, 4.037, 19.981], [3.173, 6.565, 19.757], [6.431, 2.256, 13.658], [0.03, 3.23, 15.518], [1.957, 8.52, 14.809], [8.233, 2.048, 14.27], [1.998, 0.542, 16.428], [1.914, 1.826, 14.021], [1.11, 4.181, 13.197], [1.775, 6.713, 13.643], [10.262, 7.804, 18.814], [1.528, 3.609, 18.252], [8.621, 3.799, 15.167], [4.241, 3.605, 15.805], [6.529, 4.409, 10.998], [9.663, 9.181, 16.223], [3.051, 9.518, 16.234], [4.553, 5.219, 14.702], [1.433, 8.6, 18.344], [6.962, 6.074, 14.67], [5.29, 9.192, 17.941], [8.587, 1.368, 18.092], [8.146, 8.265, 15.608]]}, "structure_after_r2SCAN": {"cell_angstrom": [10.5, 10.5, 29.0], "elements": "O O O O O Si Si O Si Si Si Si O O O O O O Si O O O Si O Si Si O Si Si O O O O O O Si O O O O Si O O O O Si Si Si O O O Si Si Si O O O O O O O Si O O O Si O O Si Si O O Hf O O O Hf Hf O O O O Hf O O Hf O O Hf O Hf O O O Hf O O O O O Hf Hf O O O O O O O Hf O O O O O O O Hf Hf Hf Hf O O O O O Hf O O Hf Hf O O Hf Hf O O Hf Hf O Hf Hf O O O Sn O Sn O Ga O O O Ga O Sn Sn Ga Ga O O O O O O O", "tags": "0001110111010010110000111011001110100011000101001010110000100111100011111221121121211121112222111222211222222112111211222111222222121121121112211111111111111111111111", "positions_angstrom": [[0.65, 7.372, 8.664], [7.923, 1.244, 8.893], [8.606, 9.774, 5.88], [2.594, 5.207, 11.308], [1.205, 1.301, 11.531], [7.672, 7.135, 9.969], [7.054, 9.508, 6.322], [3.946, 7.238, 10.439], [8.559, 2.666, 9.204], [5.125, 7.867, 11.348], [3.577, 5.791, 7.255], [1.35, 3.253, 14.372], [9.646, 9.429, 8.187], [1.666, 3.479, 5.328], [9.067, 7.84, 10.165], [0.365, 2.667, 7.426], [0.0, 5.739, 11.453], [8.616, 6.901, 17.878], [6.63, 6.561, 7.058], [2.725, 1.775, 6.949], [2.504, 6.864, 6.655], [7.392, 6.573, 8.502], [1.362, 5.441, 12.32], [0.511, 10.438, 15.287], [5.804, 5.709, 13.644], [6.426, 0.661, 8.63], [5.473, 0.5, 9.916], [9.074, 5.742, 12.211], [10.016, 9.482, 6.619], [9.395, 3.806, 5.555], [8.917, 7.131, 13.052], [7.83, 5.857, 11.035], [8.788, 4.48, 13.135], [0.58, 0.2, 6.436], [4.664, 2.345, 14.16], [1.262, 1.297, 7.439], [8.175, 3.65, 7.868], [7.003, 2.709, 5.629], [7.781, 3.292, 10.452], [5.468, 6.854, 12.564], [0.353, 3.848, 6.279], [1.536, 0.612, 8.868], [5.041, 6.431, 7.346], [3.731, 1.159, 11.877], [3.737, 4.37, 6.509], [2.314, 0.859, 12.609], [5.783, 1.675, 5.938], [3.136, 2.977, 5.944], [9.999, 2.05, 9.785], [4.432, 2.27, 5.211], [9.466, 5.819, 15.315], [7.929, 3.869, 6.281], [3.614, 5.657, 10.146], [0.529, 0.822, 10.157], [6.676, 9.743, 7.895], [6.801, 7.912, 6.153], [5.627, 1.62, 7.572], [6.175, 0.134, 5.496], [4.81, 9.335, 11.884], [0.434, 5.36, 6.896], [0.163, 8.031, 6.203], [10.261, 8.565, 9.388], [0.213, 9.721, 10.437], [6.458, 8.032, 10.452], [2.309, 4.345, 15.141], [0.928, 6.899, 7.109], [2.892, 5.455, 8.686], [7.207, 5.324, 6.171], [5.106, 0.384, 11.493], [8.466, 6.973, 14.608], [5.007, 4.834, 10.133], [2.236, 9.797, 13.019], [10.317, 2.761, 18.041], [1.562, 0.366, 21.36], [10.307, 8.471, 23.37], [6.755, 6.788, 19.674], [6.89, 8.055, 18.007], [3.31, 1.783, 21.844], [6.377, 0.982, 12.274], [10.263, 9.447, 19.715], [6.811, 0.413, 23.315], [0.214, 7.927, 15.279], [10.308, 7.031, 21.847], [6.783, 4.312, 19.086], [3.148, 2.261, 16.312], [8.557, 5.42, 19.203], [5.058, 8.146, 21.557], [3.454, 9.526, 19.232], [1.554, 10.374, 19.319], [5.164, 1.698, 17.901], [5.059, 9.619, 22.945], [8.57, 5.617, 21.361], [3.309, 0.413, 23.317], [8.556, 8.143, 21.559], [3.283, 2.759, 18.289], [1.359, 1.195, 17.759], [6.167, 4.299, 12.79], [6.805, 8.472, 23.373], [5.059, 2.897, 21.553], [6.81, 5.662, 23.316], [5.059, 4.368, 22.944], [1.526, 5.355, 19.262], [6.973, 9.477, 19.415], [10.312, 5.662, 23.32], [3.309, 5.664, 23.318], [3.31, 8.473, 23.371], [8.57, 0.366, 21.361], [1.561, 5.616, 21.361], [10.311, 0.411, 23.318], [1.136, 6.054, 15.615], [10.3, 1.533, 19.696], [8.559, 2.894, 21.558], [4.586, 4.229, 17.474], [10.348, 6.712, 19.783], [2.73, 7.302, 15.822], [1.558, 8.144, 21.56], [5.201, 6.908, 17.634], [3.529, 8.278, 17.579], [3.308, 7.034, 21.846], [6.807, 7.033, 21.847], [1.559, 9.618, 22.946], [3.27, 1.415, 19.753], [0.888, 6.264, 17.549], [6.61, 3.413, 15.797], [5.064, 0.37, 21.36], [10.311, 3.222, 23.368], [8.56, 9.617, 22.946], [6.807, 3.223, 23.37], [1.562, 2.894, 21.557], [1.562, 4.368, 22.946], [8.663, 10.675, 19.264], [3.311, 3.222, 23.37], [6.923, 1.531, 19.688], [4.957, 5.518, 19.129], [6.808, 1.784, 21.845], [8.962, 9.363, 17.578], [8.749, 4.01, 17.304], [8.562, 4.368, 22.945], [5.197, 0.155, 19.197], [10.161, 4.198, 19.466], [6.909, 2.752, 17.842], [10.31, 1.781, 21.844], [5.06, 5.619, 21.359], [3.362, 4.273, 19.666], [3.206, 6.779, 19.327], [6.52, 2.312, 13.694], [0.112, 3.161, 15.452], [1.893, 8.813, 14.664], [8.328, 2.099, 14.313], [2.025, 0.83, 16.035], [1.978, 1.776, 13.984], [1.035, 3.979, 12.982], [1.551, 6.539, 13.496], [10.312, 7.975, 18.385], [1.568, 3.789, 17.924], [8.682, 3.901, 15.156], [4.349, 3.721, 15.53], [6.518, 4.409, 10.961], [9.615, 9.38, 15.854], [3.083, 9.82, 15.954], [4.585, 5.428, 14.598], [1.452, 8.809, 17.95], [7.059, 6.123, 14.587], [5.318, 9.388, 17.545], [8.568, 1.541, 17.699], [8.126, 8.385, 15.305]]}, "run_times": ["melt and quench of 2 cells with the learned potential PET-MAD, 64 runs (166 atoms): 2,485 to 5,979 s each on 4 vCPUs (AMD EPYC, Intel Xeon).", "r²SCAN relaxation, 128 runs (166 atoms): 150 to 1,558 s each on 16 vCPUs (AMD EPYC, Intel Xeon).", "HSE06 single point, 4 runs (166 atoms): 434 to 637 s each on 16 vCPUs (AMD EPYC)."]}